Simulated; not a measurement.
{"formula": "Na2ZnPt2O6", "space_group": "C2/m", "property": "Bader charges", "method": {"name": "r²SCAN, with Bader's analysis of the density", "program": "our DFT code", "known_error": "In our tests on over 100 crystals, our DFT code's and VASP's mean charges of an element differed by 0.01 e in the median, and by about 0.3 e at most, in perchlorates, where our DFT code's match a calculation with all the electrons."}, "notes": ["A Bader charge is not an oxidation state: in a salt it's usually smaller, and in an alloy it also counts how the atoms share the space.", "Our own script averages the atoms' charges, and gives any maximum of the density on a bond between two like atoms of a non-metal or metalloid to those atoms.", "The values leave out spin–orbit coupling.", "The remaining notes are on the crystal's structure and ground state.", "The gap of an oxide of Zn, Cd, In or tetravalent Sn in r²SCAN is often half the real one."], "structure": {"cell": {"a": 5.308, "b": 9.346, "c": 5.592, "beta": 108}, "sites": [["Na", "4g", 0, 0.1626, 0], ["Zn", "2c", 0, 0, 0.5], ["Pt", "4h", 0, 0.3346, 0.5], ["O", "4i", 0.2743, 0, 0.308], ["O", "8j", 0.2336, 0.1754, 0.6949]], "relaxed_in": "r²SCAN", "starting_structure": "a calculated one from the Alexandria database"}, "values": {"mean_charges_e": {"Na": 0.88, "Zn": 1.32, "Pt": 1.54, "O": -1.03}, "mean_basin_volumes_Å3": {"Na": 8.1, "Zn": 9.1, "Pt": 13.1, "O": 13.3}}, "ground_state": {"method": "r²SCAN", "program": "our DFT code", "energy_above_hull_meV_per_atom": 0, "magnetic_order": "none"}, "run_times": {"this_property": ["Our DFT code, r²SCAN single point with Bader charges (11 atoms, 288 k-points): 36 s on 4 vCPUs (Intel Xeon)."]}}